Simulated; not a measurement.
{"formula": "Y6AgIn5", "space_group": "Cmmm", "property": "relaxed structure and formation energy", "method": {"name": "r²SCAN", "program": "dft", "known_error": "On alloys and other crystals with few anions or none in our tests, it missed measured formation enthalpies by 0.05 eV per atom and volumes by 1.5% on average. Its competing phases and elements may have used any of our builds. Put on one zero, their energies agreed within 0.13 meV per atom in nine of ten, but about one magnetic run in fifty ended in another state."}, "notes": ["A learned potential took the relaxation's first steps, and DFT finished it. No distortion of lower symmetry was looked for, except any that an order of spins or orbitals brings, so the crystal may be unstable against one.", "The hull is built from a list of measured and predicted phases of these elements, in the same method. Most of those were relaxed by a learned potential and then loosely by DFT, which in a few left the potential's cell as it was.", "In our tests the cohesive energies of 22 transition metals missed by 0.4 eV per atom on average, and a compound carries its elements' errors in proportion.", "The states at the Fermi level are averaged over about 0.1 eV.", "A label such as Y1 counts that element's sites, in the structure's order.", "The formation energy is relative to hcp Y (ferromagnetic in r²SCAN, unlike the real metal; the moments lower that metal by about 40 meV per Y atom), fcc Ag and tetragonal In.", "Our list of phases has no other structure of this formula, so none was compared."], "values": {"formation_energy_eV_per_atom": -0.569, "energy_above_hull_meV_per_atom": 13, "cohesive_energy_eV_per_atom": 3.87, "band_gap_eV": 0.0, "states_at_fermi_level_per_eV_per_atom": 0.58, "unenhanced_sommerfeld_coefficient_mJ_per_K2_per_mol_of_atoms": 1.36, "density_g_per_cm3": 6.43, "volume_Å3_per_atom": 26.15, "magnetic_order": "none", "dimensions_of_bonding": 3, "is_polar": false, "nearest_neighbours_Å": {"Y–In": 3.18, "Y–Ag": 3.2}, "neighbours": {"Y1": "6 In (2 at 3.18, 2 at 3.26 and 2 at 3.27 Å), 2 Ag at 3.22 Å and 6 Y (1 at 3.67, 4 at 3.72 and 1 at 3.79 Å)", "Y2": "1 Ag at 3.20 Å, 7 In at 3.22 to 3.29 Å and 6 Y at 3.68 to 3.79 Å", "Ag": "8 Y (4 at 3.20 and 4 at 3.22 Å) and 6 In (4 at 3.71 and 2 at 3.73 Å)", "In1": "8 Y (4 at 3.23 and 4 at 3.26 Å) and 2 Ag at 3.73 Å", "In2": "8 Y (2 at 3.18, 4 at 3.22 and 2 at 3.29 Å), 2 Ag at 3.71 Å and 4 In (2 at 3.73 and 2 at 3.82 Å)", "In3": "8 Y (4 at 3.25 and 4 at 3.27 Å) and 6 In (2 at 3.72, 2 at 3.73 and 2 at 3.75 Å)"}, "lowest_mixture_of_other_formulas": [{"formula": "Y3In2", "space_group": "I4/mcm", "share_of_atoms": 0.417, "formation_energy_eV_per_atom": -0.592, "structure_is_by_analogy": true}, {"formula": "YIn", "space_group": "Cmcm", "share_of_atoms": 0.333, "formation_energy_eV_per_atom": -0.621, "structure_is_by_analogy": true}, {"formula": "YAgIn", "space_group": "P-62m", "share_of_atoms": 0.25, "formation_energy_eV_per_atom": -0.513, "structure_is_by_analogy": true}], "energy_above_that_mixture_meV_per_atom": 13}, "structure": {"cell": {"a": 5.294, "b": 15.884, "c": 7.462}, "sites": [["Y", "4k", 0, 0, 0.246], ["Y", "8n", 0, 0.3353, 0.2465], ["Ag", "2b", 0.5, 0, 0], ["In", "2c", 0.5, 0, 0.5], ["In", "4i", 0, 0.1634, 0], ["In", "4j", 0, 0.1675, 0.5]], "relaxed_in": "r²SCAN", "before_relaxation": {"source": "a calculated one from the Alexandria database", "space_group": "Cmmm", "cell": {"a": 5.321, "b": 15.984, "c": 7.44}, "sites": [["Y", "4k", 0, 0, 0.2458], ["Y", "8n", 0, 0.3354, 0.2469], ["Ag", "2b", 0.5, 0, 0], ["In", "2c", 0.5, 0, 0.5], ["In", "4i", 0, 0.1638, 0], ["In", "4j", 0, 0.1673, 0.5]]}}, "notes_on_the_results": {"notes": ["The YIn in the mixture lies 17 meV per atom below a measured form, which is in space group Pm-3m (COD 1539397).", "The relaxed crystal is itself among the listed phases, one from Alexandria.", "No lower state came from starting with parallel or opposed spins. The first, coarse run had moments, which died in the relaxation."]}, "run_times": {"relaxation_and_ground_state": ["The learned potential PET-MAD, first guess at the structure, which DFT may not use (12 atoms): 20 s on 4 vCPUs (Intel Xeon).", "r²SCAN single point, 8 runs (12 atoms): from 13 s (120 k-points, light settings) to 55 s (120 k-points, spin-polarised, light settings) on 4 vCPUs (Intel Xeon), summing to 4.9 min.", "r²SCAN single point, 4 runs: from 13 s (12 atoms, 320 k-points) to 42 s (24 atoms, 60 k-points, spin-polarised, light settings) on 16 vCPUs (Intel Xeon), summing to 84 s.", "r²SCAN relaxation, 2 runs (12 atoms, 144 k-points, spin-polarised, 4 steps): 17 to 35 s each on 16 vCPUs.", "r²SCAN single point with band energies (12 atoms, 144 k-points, bands at 134 k-points): 22 s on 16 vCPUs (Intel Xeon).", "Together these used 63 vCPU-minutes."]}}